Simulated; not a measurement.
{"formula": "MnIn2Se2S2", "space_group": "C2", "property": "effective masses", "method": {"name": "r²SCAN+rVV10 without spin–orbit coupling or phonons, as the bare bands' conductivity masses, averaged over each edge's carriers at 300 K", "program": "The DFT code and BoltzTraP2 26.3.1", "known_error": "We have no test on magnets, whose masses depend strongly on the functional."}, "notes": ["A carrier's mass is the harmonic mean over directions.", "The distance to the next band is the least at one k-point, among the states within 0.1 eV of the edge.", "The masses are averaged over magnetic domains.", "Spin–orbit coupling on its heavy atoms can change the masses markedly.", "The moments are held in their order, which a real crystal may have lost at 300 K. Another order, even of nearly the same energy, can halve or double a heavy mass.", "The remaining notes are on the crystal's structure and ground state.", "Without a U, the gap in r²SCAN+rVV10 of a compound with moments on an open d shell can be several times too narrow.", "r²SCAN+rVV10 can choose the wrong magnetic order, or give one to a crystal that really has none."], "values": {"electron_mass_mₑ": 0.27, "electron_masses_by_direction_mₑ": {"at 21° from a": 0.24, "at 21° from the normal to the ab plane": 0.28, "along b": 0.29}, "electron_density_of_states_mass_mₑ": 0.25, "effective_density_of_conduction_states_at_300_K_per_cm3": 3.2e+18, "distance_to_the_next_conduction_band_of_its_spin_eV": 0.78, "hole_mass_mₑ": 1.7, "hole_masses_by_direction_mₑ": {"along b": 1.2, "at 9° from c": 1.6, "at 9° from the normal to the bc plane": 3.7}, "hole_density_of_states_mass_mₑ": 2.6, "effective_density_of_valence_states_at_300_K_per_cm3": 1e+20, "distance_to_the_next_valence_band_of_its_spin_eV": 0.05}, "structure": {"cell": {"a": 7.992, "b": 11.298, "c": 5.648, "beta": 134.29}, "sites": [["Mn", "2a", 0, 0, 0], ["In", "2a", 0, 0.5073, 0], ["In", "2b", 0, 0.2605, 0.5], ["Se", "4c", 0.2313, 0.6422, 0.5153], ["S", "4c", 0.2381, 0.8789, 0.9806]], "relaxed_in": "r²SCAN+rVV10", "starting_structure": "a calculated one from the Open Quantum Materials Database"}, "ground_state": {"method": "r²SCAN+rVV10", "program": "dft", "energy_above_hull_meV_per_atom": 37, "magnetic_order": "antiferromagnetic"}, "notes_on_the_results": {"notes": ["The magnetic cell is twice as large as the crystal's primitive cell. That folds the bands, so the next band can be the same one, brought from another wavevector."]}, "run_times": {"this_property": ["r²SCAN+rVV10 single point with band energies, 5 runs (14 atoms, 120 k-points, spin-polarised): from 90 s to 2.1 min (both of those: bands at 320 k-points) on 16 vCPUs, summing to 8.4 min.", "BoltzTraP2, band interpolation and Boltzmann transport (14 atoms, 8 bands, 615 irreducible k-points): 8 s on 4 vCPUs (Intel Xeon).", "Together these used 2.3 vCPU-hours."]}}